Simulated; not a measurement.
{"formula": "Sc5Pd2Ga5", "space_group": "Immm", "property": "relaxed structure and formation energy", "method": {"name": "r²SCAN", "program": "dft", "known_error": "On alloys and other crystals with few anions or none in our tests, it missed measured formation enthalpies by 0.05 eV per atom and volumes by 1.5% on average. Its competing phases and elements may have used any of our builds. Put on one zero, their energies agreed within 0.13 meV per atom in nine of ten, but about one magnetic run in fifty ended in another state."}, "notes": ["A learned potential took the relaxation's first steps, and DFT finished it. No distortion of lower symmetry was looked for, except any that an order of spins or orbitals brings, so the crystal may be unstable against one.", "The hull is built from a list of measured and predicted phases of these elements, in the same method. Most of those were relaxed by a learned potential and then loosely by DFT, which in a few left the potential's cell as it was.", "In our tests the cohesive energies of 22 transition metals missed by 0.4 eV per atom on average, and a compound carries its elements' errors in proportion.", "The states at the Fermi level are averaged over about 0.1 eV.", "A label such as Sc1 counts that element's sites, in the structure's order.", "The formation energy is relative to hcp Sc (ferromagnetic in r²SCAN, unlike the real metal; the moments lower that metal by about 40 meV per Sc atom), fcc Pd (ferromagnetic in r²SCAN, unlike the real metal; the moments lower that metal by about 10 meV per Pd atom) and α-Ga.", "Our list of phases has no other structure of this formula, so none was compared."], "values": {"formation_energy_eV_per_atom": -0.749, "energy_above_hull_meV_per_atom": 38, "cohesive_energy_eV_per_atom": 4.29, "band_gap_eV": 0.0, "states_at_fermi_level_per_eV_per_atom": 0.66, "unenhanced_sommerfeld_coefficient_mJ_per_K2_per_mol_of_atoms": 1.56, "density_g_per_cm3": 5.93, "volume_Å3_per_atom": 18.34, "magnetic_order": "none", "dimensions_of_bonding": 3, "is_polar": false, "nearest_neighbours_Å": {"Pd–Ga": 2.52, "Ga–Ga": 2.56, "Sc–Ga": 2.82, "Sc–Pd": 2.84}, "neighbours": {"Sc1": "6 Ga (4 at 2.82 and 2 at 3.16 Å), 4 Pd at 2.85 Å and 4 Sc at 3.17 Å", "Sc2": "1 Pd at 2.84 Å, 7 Ga at 2.87 to 3.22 Å and 5 Sc at 3.17 to 3.41 Å", "Pd": "4 Ga (2 at 2.52 and 2 at 2.60 Å) and 4 Sc (2 at 2.84 and 2 at 2.85 Å)", "Ga1": "4 Ga (2 at 2.56 and 2 at 2.67 Å) and 8 Sc at 3.22 Å [cuboctahedron]", "Ga2": "1 Ga at 2.56 Å, 2 Pd at 2.60 Å and 6 Sc (2 at 2.82 and 4 at 2.87 Å)", "Ga3": "2 Pd at 2.52 Å, 1 Ga at 2.67 Å and 7 Sc (4 at 2.91, 2 at 3.06 and 1 at 3.16 Å)"}, "shortest_distances_of_other_pairs_Å": {"Pd–Pd": 3.73}, "lowest_mixture_of_other_formulas": [{"formula": "ScGa", "space_group": "Cmcm", "share_of_atoms": 0.5, "formation_energy_eV_per_atom": -0.683, "structure_is_from": "the Materials Project"}, {"formula": "ScPdGa", "space_group": "Pnma", "share_of_atoms": 0.5, "formation_energy_eV_per_atom": -0.892, "structure_is_from": "the Materials Project"}], "energy_above_that_mixture_meV_per_atom": 38}, "structure": {"cell": {"a": 4.31, "b": 8.754, "c": 11.664}, "sites": [["Sc", "2a", 0, 0, 0], ["Sc", "8l", 0, 0.3062, 0.145], ["Pd", "4j", 0.5, 0, 0.16], ["Ga", "2c", 0.5, 0.5, 0], ["Ga", "4h", 0, 0.2928, 0.5], ["Ga", "4i", 0, 0, 0.2713]], "relaxed_in": "r²SCAN", "before_relaxation": {"source": "a calculated one from the Alexandria database", "space_group": "Immm", "cell": {"a": 4.339, "b": 8.794, "c": 11.739}, "sites": [["Sc", "2a", 0, 0, 0], ["Sc", "8l", 0, 0.3061, 0.145], ["Pd", "4j", 0.5, 0, 0.1599], ["Ga", "2c", 0.5, 0.5, 0], ["Ga", "4h", 0, 0.2924, 0.5], ["Ga", "4i", 0, 0, 0.2713]]}}, "notes_on_the_results": {"notes": ["The relaxed crystal is itself among the listed phases, one from Alexandria.", "No lower state came from starting with parallel or opposed spins."]}, "run_times": {"relaxation_and_ground_state": ["The learned potential PET-MAD, first guess at the structure, which DFT may not use (12 atoms): 13 s on 4 vCPUs (AMD EPYC).", "r²SCAN single point, 9 runs (12 atoms): from 6 s (135 k-points, light settings) to 33 s (135 k-points, spin-polarised, light settings) on 4 vCPUs (AMD EPYC), summing to 3.1 min.", "r²SCAN single point, 3 runs: from 9 s (12 atoms, 432 k-points) to 19 s (24 atoms, 72 k-points, spin-polarised, light settings) on 16 vCPUs (AMD EPYC), summing to 37 s.", "r²SCAN relaxation (12 atoms, 288 k-points, 5 steps): 17 s on 16 vCPUs (AMD EPYC).", "r²SCAN single point with band energies (12 atoms, 288 k-points, bands at 193 k-points): 19 s on 16 vCPUs (AMD EPYC).", "Together these used 33 vCPU-minutes."]}}